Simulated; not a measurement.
{"formula": "CaSO4", "space_group": "P2_1/c", "property": "large polarons", "method": {"name": "r²SCAN, by Fröhlich's model and Feynman's solution of it, from the band masses, the Born charges and the vibrations at Γ", "program": "dft", "known_error": "In our tests on six simple semiconductors and halides, the electrons' coupling lay within 20% of the value that follows from measurements in five (listed by Devreese, arXiv:cond-mat/0004497) and was half of it in CuCl (whose measured phonon we took from memory), and holes, edges of d or f bands and compounds of Pb, Bi or Po weren't tested."}, "notes": ["Masses are in electron masses, at the polar phonons' energy from each band edge, and α is the Fröhlich coupling. The model leaves out short-range forces, which can trap a carrier whatever its α.", "The remaining notes are on the crystal's structure and ground state.", "A real form can lie above another if it is made at high pressure or temperature. DFT can also misrank two forms, as r²SCAN puts rutile above anatase, and hcp Co above bcc.", "The gap in r²SCAN is typically 20 to 30% too narrow, by our tests."], "caution": "Some of these results are doubtful; see the notes after them.", "values": {"electron_frohlich_coupling": 3.02, "electron_polaron_binding_meV": 174, "electron_polaron_mass_m_e": 0.98, "hole_frohlich_coupling": 10.6, "hole_polaron_binding_meV": null, "hole_polaron_mass_m_e": null, "mean_longitudinal_polar_phonon_meV": 55}, "structure": {"cell": {"a": 6.357, "b": 6.893, "c": 8.092, "beta": 126.53}, "sites": [["Ca", "4e", 0.1847, 0.1555, 0.2809], ["S", "4e", 0.3104, 0.662, 0.1965], ["O", "4e", 0.1306, 0.6678, 0.6205], ["O", "4e", 0.1944, 0.5096, 0.2481], ["O", "4e", 0.3329, 0.6011, 0.0324], ["O", "4e", 0.4214, 0.2096, 0.1253]], "relaxed_in": "r²SCAN", "starting_structure": "a calculated one from the Materials Project"}, "ground_state": {"method": "r²SCAN", "program": "dft", "energy_above_hull_meV_per_atom": 14, "magnetic_order": "none"}, "notes_on_the_results": {"notes": ["ε∞ is 2.72 and ε₀ is 8.86, and 1/ε∞ − 1/ε₀, as a mean over directions, is 0.255. The longitudinal polar modes that screen most lie between 38 and 152 meV. One mean stands for them only roughly.", "Electrons, at Γ: the conductivity mass is 0.52, and α uses ⟨√m⟩² = 0.52. Summed over the polar modes, α is 3.02, and with a mean phonon of 55 meV the length √(ħ/2mω) is 11.5 Å. The polaron is bound by 174 meV, and its mass is 0.98.", "Holes, at Γ: the conductivity mass is 5.4, and α uses ⟨√m⟩² = 6.4. Summed over the polar modes, α is 10.61, and with a mean phonon of 55 meV the length √(ħ/2mω) is 3.3 Å. The polaron is bound by 821 meV, and its mass is 1700. With the band's anisotropy, the coupling is taken to add to the polaron's mass as α = 12.22 would in a round band. By direction and band, the masses run from about 3.2 to 16 or more, so one mass stands for them only roughly. The polaron's binding and mass count as no value, since so strongly coupled a carrier may well trap itself and hop, which a large polaron's model doesn't describe.", "The remaining notes are on the crystal's structure and ground state.", "The crystal lies 14 meV per atom above another structure of this formula, a measured one (COD 9017811) in space group Cmcm."]}, "run_times": {"this_property": ["r²SCAN DFPT Γ-point phonons, permittivity and Born charges with their ground state (24 atoms, 36 k-points, further k-points of its own for the field's response): 4.8 min on 4 vCPUs (Intel Xeon Platinum 8488C).", "r²SCAN single point with band energies (24 atoms, 36 k-points, bands at 105 k-points): 19 s on 16 vCPUs (AMD EPYC).", "Together these used 24 vCPU-minutes."]}}